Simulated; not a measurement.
{"formula": "Cs2SiP2", "space_group": "Ibam", "property": "Bader charges", "method": {"name": "r²SCAN+rVV10, with Bader's analysis of the density", "program": "our DFT code", "known_error": "In our tests on over 100 crystals, our DFT code's and VASP's mean charges of an element differed by 0.01 e in the median, and by about 0.3 e at most, in perchlorates, where our DFT code's match a calculation with all the electrons."}, "notes": ["A Bader charge is not an oxidation state: in a salt it's usually smaller, and in an alloy it also counts how the atoms share the space.", "Our own script averages the atoms' charges, and gives any maximum of the density on a bond between two like atoms of a non-metal or metalloid to those atoms.", "The remaining notes are on the crystal's structure and ground state.", "The gap in r²SCAN+rVV10 is typically 20 to 30% too narrow, by our tests."], "values": {"mean_charges_e": {"Cs": 0.74, "Si": 1.92, "P": -1.7}, "mean_basin_volumes_Å3": {"Cs": 38.8, "Si": 9.2, "P": 37.4}}, "structure": {"cell": {"a": 7.413, "b": 14.144, "c": 6.171}, "sites": [["Cs", "8j", 0.1624, 0.351, 0], ["Si", "4a", 0, 0, 0.25], ["P", "8j", 0.153, 0.0874, 0]], "relaxed_in": "r²SCAN+rVV10", "starting_structure": "a measured one from the Crystallography Open Database"}, "ground_state": {"method": "r²SCAN+rVV10", "program": "our DFT code", "energy_above_hull_meV_per_atom": 0, "magnetic_order": "none"}, "run_times": {"this_property": ["Our DFT code, r²SCAN+rVV10 single point with Bader charges (10 atoms, 135 k-points): 29 s on 4 vCPUs (AMD EPYC)."]}}